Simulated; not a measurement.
{"formula": "Ta4Nb2Au3C3", "space_group": "C2/c", "property": "electric field gradients and quadrupole couplings", "method": {"name": "r²SCAN", "program": "dft", "known_error": "These runs use's own PAW data, which differ from the ground state's."}, "notes": ["The gradients are for atoms at rest. Vzz is the tensor's principal value of largest size. A coupling is the size of eQVzz/h, for the isotope's tabulated quadrupole moment Q (Stone, IAEA, INDC(NDS)-0833, 2021). A site's number counts its element's sites in the structure's order.", "Spin–orbit coupling is left out, which can move the gradients at and beside Ta and Au. In our tests it moved some heavy elements' by next to nothing, and Bi's in Bi₂Se₃ by over half."], "values": {"sites": {"Ta1": {"Vzz_1e21_V_per_m2": 6.3, "asymmetry": 0.11, "isotope": "181Ta", "quadrupole_coupling_size_MHz": 483, "highest_NQR_line_MHz": 103}, "Ta2": {"Vzz_1e21_V_per_m2": 6.33, "asymmetry": 0.14, "isotope": "181Ta", "quadrupole_coupling_size_MHz": 485, "highest_NQR_line_MHz": 104}, "Nb": {"Vzz_1e21_V_per_m2": 3.34, "asymmetry": 0.1, "isotope": "93Nb", "quadrupole_coupling_size_MHz": 25.9, "highest_NQR_line_MHz": 4.31}, "Au1": {"Vzz_1e21_V_per_m2": -41.0, "asymmetry": 0.0, "Vzz_axis": "at 38° to its shortest bond (to Ta)", "isotope": "197Au", "quadrupole_coupling_size_MHz": 543, "highest_NQR_line_MHz": 271}, "Au2": {"Vzz_1e21_V_per_m2": -40.7, "asymmetry": 0.0, "Vzz_axis": "at 38° to its shortest bond (to Ta)", "isotope": "197Au", "quadrupole_coupling_size_MHz": 539, "highest_NQR_line_MHz": 269}, "C1": {"Vzz_1e21_V_per_m2": 0.2, "asymmetry": 0.1}, "C2": {"Vzz_1e21_V_per_m2": -0.1, "asymmetry": 0.18}}}, "structure": {"cell": {"a": 9.442, "b": 5.454, "c": 14.16, "beta": 102.84}, "sites": [["Ta", "8f", 0.1119, 0.085, 0.086], ["Ta", "8f", 0.2221, 0.0824, 0.414], ["Nb", "8f", 0.0534, 0.4175, 0.913], ["Au", "4e", 0, 0.9242, 0.25], ["Au", "8f", 0.1705, 0.413, 0.2503], ["C", "4c", 0.25, 0.25, 0], ["C", "8f", 0.0844, 0.247, 0.5]], "relaxed_in": "r²SCAN", "starting_structure": "a calculated one from the Open Quantum Materials Database"}, "ground_state": {"method": "r²SCAN", "program": "dft", "energy_above_hull_meV_per_atom": 25, "magnetic_order": "none"}, "notes_on_the_results": {"notes": ["By Löwdin's projections in the DFT code, Au1's d orbitals hold 9.55 electrons, and dxy + dx²−y² − (dxz + dyz)/2 − dz² is +0.09, with z along the axis of Vzz; Au2's d orbitals hold 9.55 electrons, and dxy + dx²−y² − (dxz + dyz)/2 − dz² is +0.09, with z along the axis of Vzz. These counts move charge from anions to cations, so they compare only between sites with like neighbours, and to about 0.03 electron. A positive imbalance makes Vzz more positive, but uneven p orbitals, which aren't counted, often outweigh it.", "The gradient at Au1 and Au2 is less sure than the known error says. Those of linear gold(I) were 11 to 38% too small, and those of square-planar gold(III) up to 1.9 mm/s off, most of all where the measured one is near zero.", "At Ta1, Ta2, Nb, C1 and C2, a coarser mesh of k-points may change the gradient by up to a quarter, or by 0.04 × 10²¹ V/m² where it is small."]}, "run_times": {"this_property": ["r²SCAN single point with electric field gradients (24 atoms, 576 k-points): 3.0 min on 16 vCPUs (Intel Xeon).", "r²SCAN single point with electric field gradients on a coarser k-mesh as a check (24 atoms, 243 k-points): 1.9 min on 4 vCPUs (Intel Xeon).", "r²SCAN single point (24 atoms, 243 k-points): 20 s on 16 vCPUs (AMD EPYC).", "Together these used 61 vCPU-minutes."]}}